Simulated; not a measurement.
{"formula": "Rb2SnAs2", "space_group": "Ibam", "property": "large polarons", "method": {"name": "r²SCAN+rVV10, by Fröhlich's model and Feynman's solution of it, from the band masses, the Born charges and the vibrations at Γ, with the response to a field in r²SCAN", "program": "dft", "known_error": "In our tests on six simple semiconductors and halides, the electrons' coupling lay within 20% of the value that follows from measurements in five (listed by Devreese, arXiv:cond-mat/0004497) and was half of it in CuCl (whose measured phonon we took from memory), and holes, edges of d or f bands and compounds of Pb, Bi or Po weren't tested."}, "notes": ["Spin–orbit coupling is left out. Where an edge is made of the levels of Sn or As, other than s levels, it can change that carrier's mass severalfold, and the other values change with the mass.", "Masses are in electron masses, at the polar phonons' energy from each band edge, and α is the Fröhlich coupling. The model leaves out short-range forces, which can trap a carrier whatever its α.", "Here k is in the reciprocal vectors of the cell that is given.", "The remaining notes are on the crystal's structure and ground state.", "The gap in r²SCAN+rVV10 is typically 20 to 30% too narrow, by our tests."], "caution": "Some of these results are doubtful; see the notes after them.", "values": {"electron_frohlich_coupling": 0.973, "electron_polaron_binding_meV": 15, "electron_polaron_mass_m_e": 0.22, "hole_frohlich_coupling": 2.48, "hole_polaron_binding_meV": 40, "hole_polaron_mass_m_e": 1.9, "mean_longitudinal_polar_phonon_meV": 16}, "structure": {"cell": {"a": 7.422, "b": 14.014, "c": 6.904}, "sites": [["Rb", "8j", 0.1599, 0.3548, 0], ["Sn", "4a", 0, 0, 0.25], ["As", "8j", 0.1826, 0.104, 0]], "relaxed_in": "r²SCAN+rVV10", "starting_structure": "a measured one from the Crystallography Open Database"}, "ground_state": {"method": "r²SCAN+rVV10", "program": "dft", "energy_above_hull_meV_per_atom": 0, "magnetic_order": "none"}, "notes_on_the_results": {"notes": ["ε∞ is 5.83 and ε₀ is 10.5, and 1/ε∞ − 1/ε₀, as a mean over directions, is 0.0733. The longitudinal polar modes that screen most lie between 7 and 29 meV. One mean stands for them only roughly.", "Electrons, at Γ: the conductivity mass is 0.19, and α uses ⟨√m⟩² = 0.19. Summed over the polar modes, α is 0.97, and with a mean phonon of 16 meV the length √(ħ/2mω) is 35.8 Å. The polaron is bound by 15.4 meV, and its mass is 0.22. Another valley at a point near k = (0, 0.96, 0.34), 0.14 eV further from the gap, is left out.", "Holes, at the zone-boundary point k = (0, 1, 0): the conductivity mass is 1.1, and α uses ⟨√m⟩² = 1.2. Summed over the polar modes, α is 2.48, and with a mean phonon of 16 meV the length √(ħ/2mω) is 14.2 Å. The polaron is bound by 40.0 meV, and its mass is 1.9. With the band's anisotropy, the coupling is taken to add to the polaron's mass as α = 2.75 would in a round band. By direction and band, the masses run from about 0.68 to 2.9 or more, so one mass stands for them only roughly.", "With so narrow a calculated gap, ε∞ and a light band's mass can be far off, and the polarons' values with them."]}, "run_times": {"this_property": ["r²SCAN+rVV10 finite-difference Γ-point phonons with their ground state (10 atoms, 72 k-points): 81 s on 16 vCPUs (Intel Xeon).", "r²SCAN DFPT permittivity and Born charges with their ground state (10 atoms, 72 k-points, further k-points of its own for the field's response): 3.4 min on 4 vCPUs (Intel Xeon 6975P-C).", "r²SCAN+rVV10 single point with band energies, 2 runs (10 atoms, 32 k-points, bands at 56 k-points): 9 to 10 s each on 16 vCPUs (AMD EPYC).", "r²SCAN+rVV10 single point with band energies, 3 runs (10 atoms, 32 k-points): from 10 s (bands at 7 k-points) to 11 s (bands at 10 k-points) on 4 vCPUs (AMD EPYC), summing to 32 s.", "Together these used 42 vCPU-minutes."]}}